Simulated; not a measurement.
{"formula": "Co3MnO8", "space_group": "R-3m", "property": "lattice thermal conductivity", "of": {"temperature_K": 600}, "method": {"name": "the phonons' Boltzmann equation with three-phonon, four-phonon and isotope scattering but none by spins, and wave-like tunnelling between branches, on forces from r²SCAN+U+rVV10", "program": "The DFT code, phono3py 4.13 and FourPhonon 1.3, with our own scripts for the force constants", "known_error": "In our test of r²SCAN+rVV10 near 300 K on 14 crystals of layers or chains, and none of molecules, it was typically a factor of 1.4 from the measured value, and mostly too high. None of those was a metal or a magnet, or held hydrogen."}, "notes": ["The conductivity is a mean over directions, for the perfect lattice as it is at 0 K, whether or not that survives to this temperature.", "The force constants were fitted to the forces in 46 randomly displaced supercells, with Born charges found by perturbation theory with PBEsol+U, on the crystal as relaxed in that, with a U of 3.32 eV on Co and 3.9 eV on Mn.", "Across weak bonds the value is the least sure: in three layered crystals, other random supercells moved it by 11 to 24%, and the ratio of the best direction to the worst by up to 37%.", "The strongest bonds set the cubic forces' share, which says little of a loosely held atom.", "The carriers' medians are weighted by the heat that each mode carries, and that of the free path needn't be the product of the other two. These medians follow whichever modes still carry the heat, so more scattering can raise them.", "The carriers' speed along a direction is only its part that way, and the figures that name no direction are of the mean.", "Branches are counted from the lowest at each wavevector.", "The phonons' mesh has 729 wavevectors, and a listed mode's share of the heat is that of all its equivalent wavevectors together. The modes nearest Γ also stand for the longer waves that the mesh misses, so their shares, and those of the lowest frequencies, depend on the mesh.", "Tunnelling between branches is in the conductivity, and is left out of the shares of the heat and of the medians.", "The crystal is taken as perfectly ordered, and any mixing of its elements on one kind of site, as in a solid solution, would usually lower the conductivity, and greatly if their masses differ widely.", "An element's sites are numbered in the order in which the structure lists them.", "The heat capacity and the diffusivity too are the vibrations' alone.", "Wavevectors q are in the reciprocal axes of the conventional cell.", "The remaining notes are on the crystal's structure and ground state.", "In our tests on oxides, the gap in r²SCAN with a U missed measured ones by 0.5 eV on average, and was about as often too wide as too narrow.", "r²SCAN+U+rVV10 can choose the wrong magnetic order, or give one to a crystal that really has none."], "structure": {"cell": {"a": 5.641, "c": 13.144}, "sites": [["Co", "9d", 0.5, 0, 0.5], ["Mn", "3b", 0, 0, 0.5], ["O", "6c", 0, 0, 0.2374], ["O", "18h", 0.1648, 0.8352, 0.0955]], "relaxed_in": "r²SCAN+U+rVV10 (U = 2.3 eV on Co and 1.7 eV on Mn)", "starting_structure": "a calculated one from the Alexandria database"}, "values": {"conductivity_W_per_m_K": 48, "conductivity_by_axis_W_per_m_K": {"a": 71, "b": 71, "c": 2.1}, "isotopically_pure_conductivity_W_per_m_K": 48, "conductivity_in_100_nm_grains_W_per_m_K": 30, "conductivity_by_axis_within_one_100_nm_grain_W_per_m_K": {"a": 44, "b": 44, "c": 1.4}, "frequency_below_which_heat_is_carried_in_100_nm_grains_cm-1": {"50%": 163, "90%": 333}, "percent_of_heat_by_the_lowest_three_branches_in_100_nm_grains": 55, "lattice_thermal_diffusivity_mm2_per_s": 13, "isochoric_heat_capacity_MJ_per_m3_K": 3.7, "heat_carriers": {"median_free_path_nm": 48, "median_speed_km_per_s": 5.0, "median_lifetime_ps": 7.8, "percent_of_heat_capacity_that_carries_half_the_heat": 3.2}, "heat_carriers_along_the_best_direction": {"median_speed_km_per_s": 4.4, "median_lifetime_ps": 7.5, "percent_of_heat_capacity_that_carries_half_the_heat": 2.0}, "heat_carriers_along_the_worst_direction": {"median_speed_km_per_s": 1.4, "median_lifetime_ps": 13, "percent_of_heat_capacity_that_carries_half_the_heat": 0.28}, "frequency_below_which_heat_is_carried_cm-1": {"50%": 127, "90%": 294}, "percent_of_heat_by_frequency_cm-1": {"0 to 50": 10, "50 to 100": 26, "100 to 150": 23, "150 to 200": 16, "200 to 250": 7, "250 to 300": 8, "300 to 350": 4, "350 to 400": 2, "over 400": 3}, "percent_of_heat_by_branch": {"1": 13, "2": 23, "3": 32, "4": 7, "5": 4, "6": 3, "7 to 36": 20}, "modes_that_carry_the_most_heat": [{"branch": 3, "at": "q = (1/9, 0, 0)", "equivalent_wavevectors": 6, "frequency_cm-1": 64, "speed_km_per_s": 8.4, "lifetime_ps": 47, "percent_of_heat": 3.3}, {"branch": 3, "at": "q = (1/9, 0, 1/3)", "equivalent_wavevectors": 6, "frequency_cm-1": 65, "speed_km_per_s": 8.2, "lifetime_ps": 44, "percent_of_heat": 2.9}, {"branch": 3, "at": "q = (0, 1/9, 1/3)", "equivalent_wavevectors": 6, "frequency_cm-1": 65, "speed_km_per_s": 8.2, "lifetime_ps": 39, "percent_of_heat": 2.6}, {"branch": 2, "at": "q = (1/9, 0, 0)", "equivalent_wavevectors": 6, "frequency_cm-1": 38, "speed_km_per_s": 5.0, "lifetime_ps": 72, "percent_of_heat": 1.9}, {"branch": 3, "at": "q = (1/9, 1/9, 1/3)", "equivalent_wavevectors": 12, "frequency_cm-1": 110, "speed_km_per_s": 8.0, "lifetime_ps": 16, "percent_of_heat": 1.6}, {"branch": 2, "at": "q = (0, 1/9, 1/3)", "equivalent_wavevectors": 6, "frequency_cm-1": 40, "speed_km_per_s": 4.9, "lifetime_ps": 60, "percent_of_heat": 1.5}, {"branch": 2, "at": "q = (1/9, 0, 1/3)", "equivalent_wavevectors": 6, "frequency_cm-1": 39, "speed_km_per_s": 4.9, "lifetime_ps": 58, "percent_of_heat": 1.4}, {"branch": 3, "at": "q = (1/9, 0, 2/3)", "equivalent_wavevectors": 6, "frequency_cm-1": 69, "speed_km_per_s": 7.5, "lifetime_ps": 28, "percent_of_heat": 1.2}], "heat_capacity_weighted_anharmonic_linewidth_percent_of_frequency": 0.76, "cubic_forces_at_classical_thermal_displacements_percent_of_harmonic": 17, "four_phonon_percent_of_heat_carrying_phonons_scattering": 7, "tunnelling_percent_of_conductivity": 3}, "ground_state": {"method": "r²SCAN+U+rVV10", "program": "dft", "energy_above_hull_meV_per_atom": 175, "magnetic_order": "antiferromagnetic"}, "notes_on_the_results": {"notes": ["The forces are those of the antiferromagnetic state that was calculated, at 0 K. Its spins or orbitals then have less symmetry than the crystal, so the fit averages the force constants over their domains, and misses the harmonic forces by 3.3%. Heat that the spins carry is left out, and so is their scattering of phonons. That scattering would lower the lattice's part, above all where the spins are disordered. In our test at 300 K, MnF₂, MnO and MnTe, and NiO and Fe₂O₃ with a U, came out at 0.7 to 1.4 times their measured conductivities, but Cr₂O₃ at 3.4 times.", "The conductivity would be 10% higher without four-phonon scattering, and 11% lower in the relaxation-time approximation.", "Our own correction for the longest sound waves, which phono3py's mesh samples poorly, gives 6% of the conductivity.", "The grains' walls are taken to scatter every phonon. The conductivity in grains includes 1.6 W/(m K) of tunnelling, which was calculated again with the walls' scattering added to the modes' widths. The values by axis within one grain include tunnelling.", "Tunnelling isn't calculated again for the mean values without four-phonon scattering and with one isotope of each element, but is held at 1.6 W/(m K).", "By the fitted force constants, the lowest optical mode at Γ is 201 cm⁻¹, moving the atoms mostly along c, with 60% of its kinetic energy on Mn, 21% on Co and 19% on O (13% on O2); and the lowest mode of the waves that double the cell, at q = (0, 0, 3/2), is 33 cm⁻¹, moving the atoms mostly perpendicular to c, with 49% of its kinetic energy on Co, 35% on O (26% on O2) and 16% on Mn. Under 40 cm⁻¹ the fit can be off by tens of cm⁻¹, and can hide a weak instability. A mode can be low because its atoms are heavy, so these shares needn't show which atom is held most loosely.", "A separate calculation of its harmonic spectrum, by frozen waves, found no imaginary mode at its own wavevectors.", "The remaining notes are on the crystal's structure and ground state.", "Another structure of this formula, one from the Materials Project in space group P6_3mc, lies 17 meV per atom below the crystal."]}, "run_times": {"this_property": ["Drawing of randomly displaced supercells: 2 s on 4 vCPUs (Intel Xeon).", "r²SCAN+U+rVV10 single point, 50 runs (spin-polarised): from 34 s (72 atoms, 12 k-points) to 4.8 min (120 atoms, 12 k-points) on 16 vCPUs, summing to 71 min.", "PBEsol+U single point, 4 runs (24 atoms, spin-polarised): from 7 s (24 k-points, light settings) to 18 s (36 k-points) on 4 vCPUs (AMD EPYC), summing to 44 s.", "PBEsol+U search for the lowest filling of the orbitals, 2 runs (24 atoms, 12 k-points, spin-polarised, light settings): 11 to 90 s each on 4 vCPUs (AMD EPYC).", "PBEsol+U relaxation, 3 runs (24 atoms, spin-polarised): from 9 s (36 k-points, 2 steps) to 18 s (36 k-points, 10 steps) on 16 vCPUs (AMD EPYC), summing to 42 s.", "PBEsol+U single point with band energies, 2 runs (24 atoms, 150 k-points, spin-polarised): 23 s (bands at 62 k-points) and 27 s (bands at 97 k-points) on 16 vCPUs (AMD EPYC).", "PBEsol+U DFPT permittivity and Born charges with their ground state (24 atoms, 90 k-points, 240-point k-mesh for the field's response in a reduced basis, spin-polarised): 7.4 min on 16 vCPUs (AMD EPYC).", "phono3py and FourPhonon, phonon Boltzmann transport with three-phonon scattering and randomly sampled four-phonon processes, after a fit of force constants to given forces (12 atoms, 729 three-phonon q-points): 3.2 min on 16 vCPUs (Intel Xeon).", "Together these used 22 vCPU-hours."]}}